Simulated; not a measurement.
{"formula": "La3Zn4Si2", "space_group": "C2/m", "property": "optical response and colour of a metal", "method": {"name": "r²SCAN", "program": "dft", "known_error": "In our tests on 21 metals, its reflectance near 633 nm missed the measured one by 4 percentage points in the median, but by 19 to 28 in copper, TiN and AuAl₂, and in an earlier test by 38 in VN."}, "notes": ["The spectrum is that of independent particles, without local fields or spin–orbit coupling. The free electrons' damping isn't calculated, but taken as 0.1 eV. The transitions between bands are smeared by 0.1 eV, and their lifetimes, which would smooth peaks and dips, are left out.", "A reflectance is a flat surface's at normal incidence, and the colour is that of its mirror reflection in daylight. They and ε are means over polarisations. The film is free-standing and has that mean ε, and the sunlight is AM1.5G. The sphere is far smaller than the wavelength, and a value for a range is a mean over photon energy.", "r²SCAN misplaces the f levels of La, so the transitions from or to them are unreliable.", "The lowest plasmon is taken as the first energy at which ε₁ rises through zero with an ε₂ under 2, or under 5 if that zero is sharp. The strongest peak of energy loss can lie far higher. Over 8 eV ε₁ often grazes zero, so the plasmon can be many eV wide, and another zero could have counted. Its energy hasn't been tested against measurement."], "structure": {"cell": {"a": 11.397, "b": 4.256, "c": 8.679, "beta": 101.99}, "sites": [["La", "2a", 0, 0, 0], ["La", "4i", 0.3314, 0, 0.3457], ["Zn", "4i", 0.0384, 0, 0.3704], ["Zn", "4i", 0.2637, 0, 0.9284], ["Si", "4i", 0.3874, 0, 0.7232]], "relaxed_in": "r²SCAN", "starting_structure": "a calculated one from the Alexandria database"}, "values": {"unscreened_plasma_energy_of_free_electrons_eV": 2.33, "least_unscreened_plasma_energy_over_polarisations_eV": 1.79, "polarisation_of_plasmon_and_onset": "in the direction in which the crystal conducts best", "lowest_plasmon_eV": 12.89, "interband_onset_eV": null, "reflectance_percent": {"450 nm": 42, "550 nm": 49, "633 nm": 51, "650 nm": 51}, "permittivity_at_633_nm": {"ε1": 1.9, "ε2": 18}, "interband_ε2": {"0.5 eV": 54, "0.75 eV": 32, "1 eV": 26, "1.25 eV": 18, "1.5 eV": 19, "2 eV": 18, "3 eV": 11, "5 eV": 9.5}, "colour_CIELAB": {"L*": 75, "a*": -1, "b*": 7, "C*": 7}, "sunlight_absorbed_by_an_opaque_piece_percent": 49, "daylight_through_a_10_nm_film_percent": 28, "width_of_hyperbolic_range_eV": 0.0, "absorption_of_a_small_sphere_in_water_um2_per_um3": {"400 to 700 nm": 18, "700 to 1350 nm": 6.1}, "mean_interband_ε2_from_800_to_2500_nm": 27}, "ground_state": {"method": "r²SCAN", "program": "dft", "energy_above_hull_meV_per_atom": 21, "magnetic_order": "none"}, "notes_on_the_results": {"notes": ["The free electrons' plasma energy is 2.33 eV (2.7 along b, 2.4 at 39° from a and 1.8 at 51° from c). The plasmon is given for light polarised in the direction in which the crystal conducts best. That polarisation's ε₁ first rises through zero at 1.14 eV, but with an ε₂ of 21 that is too damped to count as a plasmon. The lowest zero that is sharp, or has little loss, is the plasmon at 12.89 eV.", "For light polarised in the direction in which the crystal conducts best, the ε₂ of the transitions between bands is already over 1 at 0.3 eV, the lowest energy that is looked at, so no onset is given. A clear window, in which it stays under 1 just above the plasmon, is looked for only where the plasmon lies under 5 eV.", "At 633 nm, by axis, ε is −0.82 + 17i along b, 2.2 + 18i at 19° from a and 4.5 + 20i at 31° from c. Depending on the polarisation, the reflectance runs from 49 to 52%, a contrast of 2 points by the unrounded values.", "The absorption of a small sphere of it in water has no strong, clear peak between 0.5 and 5 eV, but rises to 51 μm² per μm³ by 5 eV. The sphere's plasmon needs ε₁ near −3.5 and a small ε₂.", "From 3.22 eV to 4.17 eV, ε₁ is negative for one polarisation and positive for another, and that is the widest of several such stretches. But to count as hyperbolic it has to be larger in size than ε₂ in both, and no such range is 0.05 eV wide. Within that stretch it comes nearest at 3.74 eV, where ε is −1.6 + 8.9i along b and 1.7 + 9.4i at 41° from a."]}, "run_times": {"this_property": ["r²SCAN single point with independent-particle optics (9 atoms, 300 k-points, 141 bands, k·p interpolation between the k-points): 2.2 min on 4 vCPUs (AMD EPYC)."]}}